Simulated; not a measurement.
{"formula": "MgMnF4", "space_group": "C2/c", "property": "relaxed structure and formation energy", "method": {"name": "r²SCAN+U (U = 1.7 eV on Mn)", "program": "dft", "known_error": "On oxides and halides with a U in our tests, it missed measured formation enthalpies by 0.03 eV per atom and volumes by 1% on average. Its competing phases and elements may have used any of our builds. Put on one zero, their energies agreed within 0.13 meV per atom in nine of ten, but about one magnetic run in fifty ended in another state."}, "notes": ["A learned potential took the relaxation's first steps, and DFT finished it. No distortion of lower symmetry was looked for, except any that an order of spins or orbitals brings, so the crystal may be unstable against one.", "The hull is built from a list of measured and predicted phases of these elements, in the same method. Most of those were relaxed by a learned potential and then loosely by DFT, which in a few left the potential's cell as it was.", "The energies of the metals with a U, and of O₂, F₂ and Cl₂, each have a shift that is fitted to measured formation enthalpies.", "In our tests on fluorides of Cr and Co, the method favoured the metal's higher valence by about 0.2 eV per metal atom, which bears on the energy above the hull.", "A label such as F1 counts that element's sites, in the structure's order.", "The formation energy is relative to hcp Mg, Mn's fitted energy and F₂'s fitted energy.", "Its gap is called direct or indirect in the zone of the magnetic cell, which is twice as large as the crystal's primitive cell and folds its bands.", "In our tests on five chlorides and bromides, the gap in r²SCAN with a U was up to 1.5 eV too narrow. We have tested no fluoride, whose gap may be several eV too narrow.", "r²SCAN+U can choose the wrong magnetic order, or give one to a crystal that really has none."], "caution": "Some of these results are doubtful; see the notes after them.", "structure": {"cell": {"a": 6.903, "b": 10.793, "c": 4.961, "beta": 132.11}, "sites": [["Mg", "4e", 0, 0.0874, 0.25], ["Mn", "4e", 0, 0.6497, 0.25], ["F", "8f", 0.1708, 0.206, 0.1705], ["F", "8f", 0.2359, 0.039, 0.7742]], "relaxed_in": "r²SCAN+U (U = 1.7 eV on Mn)", "before_relaxation": {"source": "a calculated one from the Alexandria database", "space_group": "C2/c", "cell": {"a": 7.033, "b": 11.028, "c": 5.029, "beta": 132.5}, "sites": [["Mg", "4e", 0, 0.0865, 0.25], ["Mn", "4e", 0, 0.6524, 0.25], ["F", "8f", 0.1725, 0.2041, 0.1729], ["F", "8f", 0.2354, 0.0403, 0.7775]]}}, "values": {"formation_energy_eV_per_atom": -3.363, "energy_above_hull_meV_per_atom": 38, "band_gap_eV": 4.44, "gap_is_direct": false, "least_direct_gap_eV": 4.49, "density_g_per_cm3": 3.76, "volume_Å3_per_atom": 11.43, "magnetic_order": "antiferromagnetic", "kind_of_order_is_decided_in_this_method": false, "net_moment_μB_per_formula_unit": 0.0, "dimensions_of_bonding": 3, "is_polar": false, "nearest_neighbours_Å": {"Mg–F": 1.95, "Mn–F": 2.12}, "neighbours": {"Mg": "6 F (2 at 1.95, 2 at 2.00 and 2 at 2.07 Å) [MgF₆ octahedron, angles 80 to 111°]", "Mn": "8 F (6 at 2.12 to 2.21 and 2 at 2.79 Å)", "F1": "1 Mg at 1.95 Å and 2 Mn at 2.12 and 2.21 Å", "F2": "2 Mg at 2.00 and 2.07 Å and 2 Mn at 2.13 and 2.79 Å"}, "shortest_distances_of_other_pairs_Å": {"Mg–Mg": 3.12, "Mn–Mn": 3.36, "Mg–Mn": 3.52}, "lowest_mixture_of_other_formulas": [{"formula": "MgF2", "space_group": "P4_2/mnm", "share_of_atoms": 0.5, "formation_energy_eV_per_atom": -3.849, "structure_is_from": "the Materials Project"}, {"formula": "MnF2", "space_group": "P4_2/mnm", "share_of_atoms": 0.5, "formation_energy_eV_per_atom": -2.953, "structure_is_from": "the Materials Project"}], "energy_above_that_mixture_meV_per_atom": 38}, "notes_on_the_results": {"notes": ["Through its 6 F, Mg shares edges with 2 Mg and 4 Mn, and corners with 4 Mn. Through its 8 F, Mn shares edges with 4 Mg and 4 Mn, and corners with 4 Mg.", "Another structure of this formula, one from Alexandria in space group P2_1/c, lies 31 meV per atom below the crystal. That structure has a formation energy of −3.395 eV per atom and 12.0 Å³ per atom, and is listed with 12 atoms in its primitive cell. On its own mesh of k-points, that structure's gap is 4.4 eV in r²SCAN+U (a full calculation may find another magnetic order, and a gap that differs by about 1 eV).", "The magnetic order is undecided, since the lowest states are too close to rank with confidence.", "The gap depends on the order: in r²SCAN+U and on the same k-points, another state, with a net moment of 5.0 μB per formula unit, has a gap that is 0.34 eV narrower.", "Occupations of the d shells' natural orbitals, out of 1 for each spin, with U = 1.7 eV on Mn: Mn, majority 1.00 × 5 and minority 0.06 × 2, 0.03 × 2, 0.02."]}, "run_times": {"relaxation_and_ground_state": ["The learned potential PET-OMat, first guess at the structure, which DFT may not use (12 atoms): 9 s on 4 vCPUs (AMD EPYC).", "r²SCAN+U single point, 11 runs (spin-polarised): from 8 s (12 atoms, 48 k-points, light settings) to 18 s (24 atoms, 24 k-points, light settings) on 4 vCPUs (AMD EPYC), summing to 2.0 min.", "r²SCAN+U single point, 9 runs (spin-polarised): from 6 s (24 atoms, 24 k-points, light settings) to 18 s (24 atoms, 144 k-points) on 16 vCPUs (AMD EPYC), summing to 90 s.", "r²SCAN+U relaxation (12 atoms, 75 k-points, spin-polarised, 6 steps): 10 s on 16 vCPUs (AMD EPYC).", "r²SCAN+U single point with band energies, 2 runs (24 atoms, 144 k-points, spin-polarised): 21 s (bands at 25 k-points) and 29 s (bands at 109 k-points) on 16 vCPUs (AMD EPYC).", "Together these used 49 vCPU-minutes."]}}